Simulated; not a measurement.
{"formula": "CsPu2F8", "space_group": "C2/m", "property": "relaxed structure and formation energy", "method": {"name": "r²SCAN+U (U = 1 eV on Pu)", "program": "dft", "known_error": "On 18 oxides and halides of Np and Pu in our tests, each left out of the fit of its elements' energies, it missed measured formation enthalpies by 0.04 eV per atom on average, but, partly against estimated enthalpies, it put some halides 0.05 to 0.27 too low."}, "notes": ["A learned potential took the relaxation's first steps, and DFT finished it. No distortion of lower symmetry was looked for, except any that an order of spins or orbitals brings, so the crystal may be unstable against one.", "The values with spin–orbit coupling rest on a further run, with no atom moved and the spins started along c. All the others leave it out.", "The hull is built from a list of measured and predicted phases of these elements, in the same method. Most of those were relaxed by a learned potential and then loosely by DFT, which in a few left the potential's cell as it was.", "The energies of the metals with a U, and of O₂, F₂ and Cl₂, each have a shift that is fitted to measured formation enthalpies.", "The density takes Pu's mass number as 244.", "The states at the Fermi level are averaged over about 0.1 eV.", "A label such as F1 counts that element's sites, in the structure's order.", "The formation energy is relative to bcc Cs, Pu's fitted energy and F₂'s fitted energy.", "Our list of phases has no other structure of this formula, so none was compared.", "The moments on plutonium are the spins alone, without the orbital moment, which opposes the spin and is usually as large or larger. The real moments on plutonium, and their order, may be quite different, or they may vanish.", "Plutonium has no stable isotope, so this crystal is radioactive.", "The formation energy isn't corrected for spin–orbit coupling.", "r²SCAN+U can choose the wrong magnetic order, or give one to a crystal that really has none."], "caution": "Some of these results are doubtful; see the notes after them.", "structure": {"cell": {"a": 7.163, "b": 11.283, "c": 4.505, "beta": 96.24}, "sites": [["Cs", "2a", 0, 0, 0], ["Pu", "4h", 0, 0.3265, 0.5], ["F", "4g", 0, 0.2756, 0], ["F", "4i", 0.4052, 0, 0.2527], ["F", "8j", 0.1887, 0.1515, 0.5625]], "relaxed_in": "r²SCAN+U (U = 1 eV on Pu)", "before_relaxation": {"source": "a calculated one from the Alexandria database", "space_group": "C2/m", "cell": {"a": 7.186, "b": 11.48, "c": 4.531, "beta": 95.53}, "sites": [["Cs", "2a", 0, 0, 0], ["Pu", "4h", 0, 0.3276, 0.5], ["F", "4g", 0, 0.2875, 0], ["F", "4i", 0.4041, 0, 0.2575], ["F", "8j", 0.1875, 0.1531, 0.5606]]}}, "values": {"formation_energy_eV_per_atom": -3.903, "energy_above_hull_meV_per_atom": 0, "band_gap_eV": 0.0, "states_at_fermi_level_per_eV_per_atom": 0.69, "unenhanced_sommerfeld_coefficient_mJ_per_K2_per_mol_of_atoms": 1.62, "density_g_per_cm3": 7.09, "volume_Å3_per_atom": 16.45, "magnetic_order": "ferromagnetic", "kind_of_order_is_decided_in_this_method": false, "net_moment_μB_per_formula_unit": 9.0, "band_gap_with_spin_orbit_eV": 0.0, "states_at_fermi_level_with_spin_orbit_per_eV_per_atom": 0.71, "dimensions_of_bonding": 3, "is_polar": false, "nearest_neighbours_Å": {"Pu–F": 2.29, "Cs–F": 3.0}, "neighbours": {"Cs": "12 F at 3.00 to 3.23 Å [distorted CsF₁₂ cuboctahedron]", "Pu": "8 F (2 at 2.29, 4 at 2.32 and 2 at 2.39 Å)", "F1": "2 Pu at 2.32 Å (151° apart) and 1 Cs at 3.11 Å", "F2": "2 Pu at 2.32 Å (115° apart) and 1 Cs at 3.00 Å", "F3": "2 Pu at 2.29 and 2.39 Å (116° apart) and 2 Cs at 3.04 and 3.23 Å"}, "shortest_distances_of_other_pairs_Å": {"Pu–Pu": 3.92}, "lowest_mixture_of_other_formulas": [{"formula": "Cs2Pu6F25", "space_group": "P6/mmm", "share_of_atoms": 0.375, "formation_energy_eV_per_atom": -3.896, "structure_is_by_analogy": true}, {"formula": "PuF3", "space_group": "P6_3cm", "share_of_atoms": 0.318, "formation_energy_eV_per_atom": -4.229, "structure_is_by_analogy": true}, {"formula": "Cs2PuF6", "space_group": "P-3m1", "share_of_atoms": 0.307, "formation_energy_eV_per_atom": -3.548, "structure_is_from": "OQMD"}], "energy_above_that_mixture_meV_per_atom": -8}, "notes_on_the_results": {"notes": ["Another state ties with parallel spins, which are shown by convention.", "Through its 8 F, Pu shares edges with 3 Pu, and corners with 2 Pu. That count leaves out Cs.", "The relaxed crystal is itself among the listed phases, one from Alexandria.", "The magnetic order is undecided, since the lowest states are too close to rank with confidence.", "Occupations of the f shells' natural orbitals, out of 1 for each spin, with U = 1 eV on Pu: Pu, majority 0.99 × 4, 0.53, 0.09, 0.05 and minority 0.07, 0.04, 0.03 × 4, 0.02. These 5f orbitals are found without spin–orbit coupling, which would mix them, so the real states are combinations of them.", "The electrons with a U may settle in several states, and this is the lowest that a search found in this cell.", "Any gap is under 0.05 eV. Its Fermi level lies about 0.1 eV above a gap of about 1.4 eV, with 1 electron between them for every 11 atoms, and less than 0.1 eV below a gap of about 0.6 eV, with 1 hole between them for every 11 atoms.", "The crystal comes out as a metal with its U, which suits insulators: a U favours moments, and an order of charges or orbitals that would open a gap can be missed."]}, "run_times": {"relaxation_and_ground_state": ["The learned potential PET-OMat, first guess at the structure, which DFT may not use (11 atoms): 8 s on 4 vCPUs (Intel Xeon).", "r²SCAN+U single point, 4 runs (11 atoms, spin-polarised): from 33 s (36 k-points, light settings) to 73 s (48 k-points) on 4 vCPUs (Intel Xeon), summing to 3.4 min.", "r²SCAN+U single point, 20 runs (spin-polarised): from 12 s (22 atoms, 75 k-points, light settings) to 3.6 min (22 atoms, 384 k-points) on 16 vCPUs, summing to 18 min.", "r²SCAN+U single point (44 atoms, 192 k-points, spin-polarised): 13 min on 32 vCPUs (AMD EPYC).", "r²SCAN+U search for the lowest filling of the orbitals, 2 runs (11 atoms, 16 k-points, spin-polarised, light settings): 23 s to 5.1 min each on 4 vCPUs (Intel Xeon).", "r²SCAN+U relaxation, 2 runs (spin-polarised): 3.3 min (11 atoms, 224 k-points, 7 steps) and 64 min (44 atoms, 192 k-points, 6 steps) on 16 vCPUs (Intel Xeon).", "r²SCAN+U single point, with its SCF unconverged (44 atoms, 192 k-points, spin-polarised): 28 min on 16 vCPUs (Intel Xeon).", "r²SCAN+U single point with band energies, 2 runs (11 atoms, 768 k-points, spin-polarised): 1.9 min (bands at 40 k-points) and 2.2 min (bands at 355 k-points) on 16 vCPUs (Intel Xeon).", "r²SCAN+U single point with density of states (11 atoms, 128 k-points, 1,024-point k-mesh for the density of states, spin-polarised): 62 s on 16 vCPUs (Intel Xeon).", "r²SCAN+U+SOC single point with density of states (11 atoms, 128 k-points, 1,024-point k-mesh for the density of states): 6.1 min on 16 vCPUs (Intel Xeon).", "Together these used 41 vCPU-hours."]}}